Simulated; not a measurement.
{"formula": "Cs3LaHo2Se6", "space_group": "C2/m", "property": "relaxed structure and formation energy", "method": {"name": "r²SCAN+rVV10", "program": "our DFT code"}, "notes": ["A learned potential took the relaxation's first steps, and DFT finished it. No distortion of lower symmetry was looked for, except any that an order of spins or orbitals brings, so the crystal may be unstable against one.", "The hull is built from a list of measured and predicted phases of these elements, in the same method. Most of those were relaxed by a learned potential and then loosely by DFT, which in a few left the potential's cell as it was.", "A label such as Cs1 counts that element's sites, in the structure's order.", "The formation energy is relative to bcc Cs, double hcp La, hcp Ho (taken without spin, though weak 5d moments would lower that metal by about 20 meV per atom in r²SCAN with 4f frozen) and trigonal Se.", "Our list of phases has no other structure of this formula, so none was compared.", "Ho is calculated as trivalent, with its 4f electrons held in the core, so their moment and levels are left out. Its PAW file is pslibrary's, regenerated with an added f projector that was set by agreement with VASP.", "Holding 4f in the core leaves false steps in formation energy from one lanthanide to the next. The energy above the hull mostly cancels these steps. A frozen 4f shell overstates the lanthanides' contraction. In our r²SCAN tests against measured cells, insulators' volumes were typically 2% too large with Pr or Nd and 1 to 2% too small with Dy to Tm, against 0.5% too large with Y, La or Lu.", "The gap in r²SCAN+rVV10 is usually too narrow, but the 4f levels that are left out, above all Pr's and Tb's, can really lie inside a wide gap, and make the real one narrower still."], "structure": {"cell": {"a": 7.404, "b": 12.82, "c": 8.674, "beta": 106.54}, "sites": [["Cs", "2a", 0, 0, 0], ["Cs", "4g", 0, 0.3365, 0], ["La", "2d", 0, 0.5, 0.5], ["Ho", "4h", 0, 0.1669, 0.5], ["Se", "4i", 0.2152, 0, 0.6871], ["Se", "8j", 0.2365, 0.3264, 0.6885]], "relaxed_in": "r²SCAN+rVV10", "before_relaxation": {"source": "a calculated one from the Alexandria database", "space_group": "C2/m", "cell": {"a": 7.503, "b": 12.997, "c": 8.746, "beta": 106.62}, "sites": [["Cs", "2a", 0, 0, 0], ["Cs", "4g", 0, 0.3355, 0], ["La", "2d", 0, 0.5, 0.5], ["Ho", "4h", 0, 0.1668, 0.5], ["Se", "4i", 0.2161, 0, 0.6859], ["Se", "8j", 0.2353, 0.327, 0.6869]]}}, "values": {"formation_energy_eV_per_atom": -2.051, "energy_above_hull_meV_per_atom": 9, "band_gap_eV": 2.23, "gap_is_direct": false, "least_direct_gap_eV": 2.56, "density_g_per_cm3": 5.64, "volume_Å3_per_atom": 32.88, "magnetic_order_without_4f_moments": "none", "dimensions_of_bonding": 3, "is_polar": false, "nearest_neighbours_Å": {"Ho–Se": 2.88, "La–Se": 3.0, "Cs–Se": 3.52}, "neighbours": {"Cs1": "6 Se (2 at 3.52 and 4 at 3.61 Å)", "Cs2": "6 Se (2 at 3.53, 2 at 3.60 and 2 at 3.62 Å)", "La": "6 Se (2 at 3.00 and 4 at 3.01 Å) [LaSe₆ octahedron, angles 85 to 95°]", "Ho": "6 Se at 2.88 Å [HoSe₆ octahedron, angles 84 to 93°]", "Se1": "2 Ho at 2.88 Å, 1 La at 3.00 Å and 3 Cs (1 at 3.52 and 2 at 3.60 Å)", "Se2": "2 Ho at 2.88 Å, 1 La at 3.01 Å and 3 Cs (1 at 3.53, 1 at 3.61 and 1 at 3.62 Å)"}, "lowest_mixture_of_other_formulas": [{"formula": "CsHoSe2", "space_group": "P6_3/mmc", "share_of_atoms": 0.667, "formation_energy_eV_per_atom": -2.042, "structure_is_by_analogy": true}, {"formula": "CsLaSe2", "space_group": "R-3m", "share_of_atoms": 0.333, "formation_energy_eV_per_atom": -2.095, "structure_is_by_analogy": true}], "energy_above_that_mixture_meV_per_atom": 9}, "notes_on_the_results": {"notes": ["Through its 6 Se, La shares edges with 6 Ho. Through its 6 Se, Ho shares edges with 3 La and 3 Ho. That count leaves out Cs.", "No moments survive from a start with parallel spins.", "The band gap is indirect, from Γ to the zone-boundary point k = (0, 1, 0). The least direct gap lies at a point near k = (0.5, 0.39, −0.5). Here k is in the reciprocal axes of the conventional cell."], "on_the_method": {"known_error": "On compounds with a large volume per atom in our tests, it missed measured formation enthalpies by 0.06 eV per atom and volumes by 1.7% on average. Its competing phases and elements may have used any of our builds. Put on one zero, their energies agreed within 0.13 meV per atom in nine of ten, but about one magnetic run in fifty ended in another state."}}, "run_times": {"relaxation_and_ground_state": ["The learned potential PET-OMat, first guess at the structure, which DFT may not use (12 atoms): 13 s on 4 vCPUs (AMD EPYC).", "Our DFT code, r²SCAN+rVV10 single point (12 atoms, 3×3×3 k-mesh, spin-polarised): 24 s on 4 vCPUs (Intel Xeon).", "Our DFT code, r²SCAN+rVV10 single point (12 atoms, 100 k-points): 13 s on 16 vCPUs (Intel Xeon).", "Our DFT code, r²SCAN+rVV10 relaxation (12 atoms, 3×3×3 k-mesh, 4 steps): 14 s on 16 vCPUs (Intel Xeon).", "Our DFT code, r²SCAN+rVV10 single point with band energies, 3 runs (12 atoms, 3×3×3 k-mesh): from 12 s (bands at 36 k-points) to 16 s (bands at 77 k-points) on 16 vCPUs (Intel Xeon), summing to 43 s.", "Together these used 21 vCPU-minutes."]}}